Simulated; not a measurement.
{"formula": "SrCaAuSn", "space_group": "F-43m", "property": "plasma frequency and Fermi velocity", "method": {"name": "r²SCAN", "program": "The DFT code and BoltzTraP2 26.3.1", "known_error": "In our tests on 28 metals, its plasma frequencies missed the measured ones by 13% in the median and were mostly too high, most of all in the magnets Fe and FeSn, at 1.7 and 2.6 times the measured."}, "notes": ["BoltzTraP2 interpolated the bands from 165 irreducible k-points. The sums over the Fermi surface are at 300 K, without spin–orbit coupling. The plasma frequency is Drude's, unscreened. All electrons are taken to have one mean free path λ, which isn't calculated. Correlations that make electrons heavier are left out."], "structure": {"cell": {"a": 7.671}, "sites": [["Sr", "4a", 0, 0, 0], ["Ca", "4b", 0.5, 0.5, 0.5], ["Au", "4c", 0.25, 0.25, 0.25], ["Sn", "4d", 0.75, 0.75, 0.75]], "relaxed_in": "r²SCAN", "starting_structure": "a calculated one from the Alexandria database"}, "values": {"plasma_frequency_eV": 4.55, "rms_fermi_velocity_1e5_m_per_s": 6.53, "resistivity_times_mean_free_path_1e-16_ohm_m2": 16.8}, "ground_state": {"method": "r²SCAN", "program": "dft", "energy_above_hull_meV_per_atom": 107, "magnetic_order": "none"}, "notes_on_the_results": {"notes": ["On their own k-mesh, these sums have 0.52 states per eV and atom at the Fermi level."]}, "run_times": {"this_property": ["r²SCAN single point with band energies, 5 runs (4 atoms, 432 k-points): from 7 s (bands at 35 k-points) to 28 s (bands at 320 k-points) on 4 vCPUs (AMD EPYC), summing to 80 s.", "BoltzTraP2, band interpolation and Boltzmann transport, 3 runs (4 atoms, 3 bands): from 8 s (72 irreducible k-points) to 10 s (165 irreducible k-points) on 4 vCPUs (AMD EPYC), summing to 27 s.", "Together these used 7.1 vCPU-minutes."]}}